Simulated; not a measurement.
{"formula": "ScNi12", "space_group": "I4/mmm", "property": "relaxed structure and formation energy", "method": {"name": "r²SCAN", "program": "dft", "known_error": "On magnetic metals in our tests, it missed measured formation enthalpies by 0.08 eV per atom and volumes by 2% on average. Its competing phases and elements may have used any of our builds. Put on one zero, their energies agreed within 0.13 meV per atom in nine of ten, but about one magnetic run in fifty ended in another state."}, "notes": ["A learned potential took the relaxation's first steps, and DFT finished it. No distortion of lower symmetry was looked for, except any that an order of spins or orbitals brings, so the crystal may be unstable against one.", "The hull is built from a list of measured and predicted phases of these elements, in the same method. Most of those were relaxed by a learned potential and then loosely by DFT, which in a few left the potential's cell as it was.", "In our tests the cohesive energies of 22 transition metals missed by 0.4 eV per atom on average, and a compound carries its elements' errors in proportion.", "The states at the Fermi level are averaged over about 0.1 eV.", "A label such as Ni1 counts that element's sites, in the structure's order.", "The formation energy is relative to hcp Sc (ferromagnetic in r²SCAN, unlike the real metal; the moments lower that metal by about 40 meV per Sc atom) and ferromagnetic fcc Ni.", "Our list of phases has no other structure of this formula, so none was compared.", "r²SCAN can give a metal moments that are too large, or that the real one lacks, and can choose the wrong order."], "structure": {"cell": {"a": 8.054, "c": 4.607}, "sites": [["Sc", "2a", 0, 0, 0], ["Ni", "8f", 0.25, 0.25, 0.25], ["Ni", "8i", 0.3535, 0, 0], ["Ni", "8j", 0.2823, 0.5, 0]], "relaxed_in": "r²SCAN", "before_relaxation": {"source": "a guess, made by putting other elements into a structure that a learned potential had relaxed, and scaling its cell", "space_group": "I4/mmm", "cell": {"a": 8.038, "c": 4.62}, "sites": [["Sc", "2a", 0, 0, 0], ["Ni", "8f", 0.25, 0.25, 0.25], ["Ni", "8i", 0.3543, 0, 0], ["Ni", "8j", 0.2761, 0.5, 0]]}}, "values": {"formation_energy_eV_per_atom": -0.072, "energy_above_hull_meV_per_atom": 55, "cohesive_energy_eV_per_atom": 4.68, "band_gap_eV": 0.0, "states_at_fermi_level_per_eV_per_atom": 1.4, "unenhanced_sommerfeld_coefficient_mJ_per_K2_per_mol_of_atoms": 3.3, "density_g_per_cm3": 8.33, "volume_Å3_per_atom": 11.49, "magnetic_order": "ferromagnetic", "kind_of_order_is_decided_in_this_method": true, "net_moment_μB_per_formula_unit": 7.11, "dimensions_of_bonding": 3, "is_polar": false, "nearest_neighbours_Å": {"Ni–Ni": 2.3, "Sc–Ni": 2.85}, "neighbours": {"Sc": "20 Ni (4 at 2.85, 8 at 2.90 and 8 at 3.07 Å)", "Ni1": "10 Ni (2 at 2.30, 4 at 2.33 and 4 at 2.46 Å) and 2 Sc at 3.07 Å [icosahedron]", "Ni2": "13 Ni at 2.36 to 2.84 Å and 1 Sc at 2.85 Å", "Ni3": "10 Ni at 2.33 to 2.56 Å and 2 Sc at 2.90 Å [distorted icosahedron]"}, "lowest_mixture_of_other_formulas": [{"formula": "Ni", "share_of_atoms": 0.615}, {"formula": "ScNi4", "space_group": "C2/m", "share_of_atoms": 0.385, "formation_energy_eV_per_atom": -0.329, "structure_is_by_analogy": true}], "energy_above_that_mixture_meV_per_atom": 55}, "run_times": {"relaxation_and_ground_state": ["The learned potential PET-OMat, first guess at the structure, which DFT may not use (13 atoms): 7 s on 4 vCPUs (AMD EPYC).", "r²SCAN single point, 6 runs (13 atoms): from 17 s (320 k-points, light settings) to 43 s (320 k-points, spin-polarised, light settings) on 4 vCPUs (Intel Xeon), summing to 3.4 min.", "r²SCAN single point, 6 runs (spin-polarised): from 26 s (13 atoms, 648 k-points) to 2.1 min (13 atoms, 320 k-points, light settings) on 16 vCPUs (Intel Xeon), summing to 5.9 min.", "r²SCAN relaxation, 2 runs (13 atoms, 256 k-points, spin-polarised): 28 s (5 steps) and 38 s (4 steps) on 16 vCPUs.", "r²SCAN single point, 10 runs (spin-polarised, light settings): from 36 s to 9.0 min (both of those: 13 atoms, 320 k-points) on 16 vCPUs, summing to 24 min.", "r²SCAN single point (13 atoms, 320 k-points, spin-polarised, light settings): 7.6 min on 32 vCPUs (Intel Xeon).", "r²SCAN single point, with its SCF unconverged (13 atoms, 320 k-points, spin-polarised, light settings): 18 min on 16 vCPUs (Intel Xeon).", "r²SCAN relaxation, 2 runs (13 atoms, spin-polarised): 9.1 min (256 k-points, 5 steps) and 13 min (648 k-points, 4 steps) on 16 vCPUs (Intel Xeon).", "r²SCAN single point with band energies (13 atoms, 648 k-points, bands at 150 k-points, spin-polarised): 2.0 min on 16 vCPUs (Intel Xeon).", "Together these used 24 vCPU-hours."]}}